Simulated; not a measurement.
{"formula": "CuB4O7", "space_group": "Cmcm", "property": "band gap and magnetic moments under pressure", "method": {"name": "r²SCAN, from cells of slightly less and more volume with the shape and atoms relaxed, at 0 K", "program": "dft", "known_error": "In our tests of r²SCAN on nine mostly stiff crystals without moments, the gap's dE/d ln V was on average 1.0 eV from the measured one and its dE/dP 7 meV per GPa, though a soft crystal's error per GPa can be many times that, and those tests say nothing of a magnet's slopes."}, "notes": ["The remaining notes are on the crystal's structure and ground state.", "r²SCAN can choose the wrong magnetic order, or give one to a crystal that really has none."], "caution": "Some of these results are doubtful; see the notes after them.", "values": {"gap_slope_with_pressure_meV_per_GPa": 3.7, "gap_slope_with_log_volume_eV": -0.79, "least_direct_gap_slope_with_log_volume_eV": -0.12, "log_moment_slope_with_log_volume": -0.02, "hydrostatic_bulk_modulus_GPa": 215}, "structure": {"cell": {"a": 10.8, "b": 6.477, "c": 5.107}, "sites": [["Cu", "4c", 0, 0.2207, 0.25], ["B", "8e", 0.2031, 0, 0], ["B", "8g", 0.1138, 0.6869, 0.25], ["O", "4c", 0, 0.576, 0.25], ["O", "8g", 0.2205, 0.5226, 0.25], ["O", "16h", 0.1269, 0.1833, 0.5202]], "relaxed_in": "r²SCAN", "starting_structure": "a calculated one from the Materials Project"}, "ground_state": {"method": "r²SCAN", "program": "dft", "energy_above_hull_meV_per_atom": 25, "band_gap_eV": 1.89, "magnetic_order": "antiferromagnetic"}, "notes_on_the_results": {"notes": ["With 2% less and more volume (steps of 0.02 in ln V), and the shape and atoms relaxed, in the same magnetic order, the pressure changes by +4.56 and −4.03 GPa, which is a bulk modulus of 215 GPa. Each 1% of volume changes a by 0.23%, b by 0.55% and c by 0.22%.", "The r²SCAN gap changes by +15 meV when squeezed and by −17 meV when stretched, so dE/d ln V is −0.79 eV and dE/dP is 3.7 meV per GPa.", "The least direct gap changes by +5 meV when squeezed and by 0 meV when stretched, so its dE/d ln V is −0.12 eV and its dE/dP is 0.6 meV per GPa. The two sides differ, so that slope is rough.", "The integral of the spin density's size, which is 0.09 μB per atom, changes by +0.06% when squeezed and by −0.04% when stretched, so d ln m/d ln V is −0.02.", "A slope of under 1 eV in the volume is within the method's error, so even its sign is unsure.", "The remaining notes are on the crystal's structure and ground state.", "Without a U, the gap in r²SCAN of a compound with moments on an open d shell can be several times too narrow."]}, "run_times": {"this_property": ["r²SCAN relaxation in a fixed cell, 9 runs (48 atoms, 120 k-points, spin-polarised): from 37 s (3 steps) to 77 s (5 steps) on 16 vCPUs (AMD EPYC), summing to 9.2 min.", "r²SCAN single point with band energies, 3 runs (48 atoms, 120 k-points, bands at 77 k-points, spin-polarised): 44 to 56 s each on 16 vCPUs (AMD EPYC), summing to 2.5 min.", "Together these used 3.1 vCPU-hours."]}}